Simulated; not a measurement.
{"formula": "C13H15NO5S", "space_group": "P-1", "property": "electric field gradients and quadrupole couplings", "method": {"name": "r²SCAN+rVV10", "program": "dft", "known_error": "In our tests on 74 crystals, 83 quadrupole couplings of various elements lay typically 10% from the measured ones, and within 25% four times in five, though small ones can be far off."}, "notes": ["The gradients are for atoms at rest. Vzz is the tensor's principal value of largest size. A coupling is the size of eQVzz/h, for the isotope's tabulated quadrupole moment Q (Stone, IAEA, INDC(NDS)-0833, 2021). A site's number counts its element's sites in the structure's order.", "Our tests had no ²H, and no ¹⁴N in a molecule. Where water or a CH₃, NH₃ or NH₄ group turns, a measured coupling is an average, and can be far smaller.", "The remaining notes are on the crystal's structure and ground state.", "In a crystal of molecules, the gap in r²SCAN+rVV10 was typically 35 to 45% narrower than by G₀W₀ in our tests."], "caution": "Some of these results are doubtful; see the notes after them.", "structure": {"cell": {"a": 7.815, "b": 8.059, "c": 10.562, "alpha": 90.55, "beta": 80.39, "gamma": 79.78}, "sites": [["C", "2i", 0.0149, 0.2543, 0.1883], ["C", "2i", 0.0489, 0.8798, 0.3247], ["C", "2i", 0.1373, 0.0051, 0.2804], ["C", "2i", 0.1255, 0.5938, 0.7686], ["C", "2i", 0.1374, 0.0878, 0.6097], ["C", "2i", 0.1776, 0.6134, 0.4157], ["C", "2i", 0.3204, 0.9703, 0.2146], ["C", "2i", 0.3183, 0.1066, 0.8887], ["C", "2i", 0.3836, 0.2152, 0.5447], ["C", "2i", 0.4013, 0.8083, 0.1635], ["C", "2i", 0.4242, 0.0956, 0.2064], ["C", "2i", 0.3974, 0.9429, 0.8449], ["C", "2i", 0.4201, 0.232, 0.8863], ["H", "2i", 0.0316, 0.8342, 0.8712], ["H", "2i", 0.074, 0.6583, 0.4969], ["H", "2i", 0.0804, 0.5077, 0.7068], ["H", "2i", 0.1337, 0.2901, 0.1338], ["H", "2i", 0.1561, 0.5262, 0.8532], ["H", "2i", 0.1842, 0.4793, 0.3964], ["H", "2i", 0.1778, 0.1367, 0.9253], ["H", "2i", 0.2452, 0.6311, 0.7173], ["H", "2i", 0.3021, 0.6371, 0.4395], ["H", "2i", 0.3197, 0.8437, 0.8505], ["H", "2i", 0.3652, 0.2228, 0.2413], ["H", "2i", 0.3639, 0.3588, 0.9245], ["H", "2i", 0.4112, 0.1576, 0.4482], ["H", "2i", 0.4114, 0.3428, 0.5432], ["H", "2i", 0.4633, 0.1373, 0.6047], ["O", "2i", 0.0589, 0.1684, 0.3023], ["O", "2i", 0.156, 0.7018, 0.0655], ["O", "2i", 0.1997, 0.2334, 0.5981], ["O", "2i", 0.2265, 0.9518, 0.573], ["O", "2i", 0.3592, 0.4929, 0.1672], ["N", "2i", 0.1323, 0.7082, 0.3037], ["S", "2i", 0.2618, 0.6615, 0.1639]], "relaxed_in": "r²SCAN+rVV10", "starting_structure": "a measured one from the Crystallography Open Database"}, "values": {"sites": {"C1": {"Vzz_1e21_V_per_m2": 4.97, "asymmetry": 0.05}, "C2": {"Vzz_1e21_V_per_m2": 2.11, "asymmetry": 0.61}, "C3": {"Vzz_1e21_V_per_m2": -2.91, "asymmetry": 0.37}, "C4": {"Vzz_1e21_V_per_m2": 0.8, "asymmetry": 0.28}, "C5": {"Vzz_1e21_V_per_m2": -3.02, "asymmetry": 0.86}, "C6": {"Vzz_1e21_V_per_m2": 3.84, "asymmetry": 0.14}, "C7": {"Vzz_1e21_V_per_m2": 2.25, "asymmetry": 0.38}, "C8": {"Vzz_1e21_V_per_m2": 3.22, "asymmetry": 0.07}, "C9": {"Vzz_1e21_V_per_m2": 4.83, "asymmetry": 0.04}, "C10": {"Vzz_1e21_V_per_m2": -1.93, "asymmetry": 0.18}, "C11": {"Vzz_1e21_V_per_m2": 3.22, "asymmetry": 0.22}, "C12": {"Vzz_1e21_V_per_m2": 3.4, "asymmetry": 0.0}, "C13": {"Vzz_1e21_V_per_m2": 3.1, "asymmetry": 0.22}, "H1": {"Vzz_1e21_V_per_m2": 2.67, "asymmetry": 0.07, "isotope": "2H", "quadrupole_coupling_size_MHz": 0.184, "highest_NQR_line_MHz": 0.141}, "H2": {"Vzz_1e21_V_per_m2": 2.74, "asymmetry": 0.1, "isotope": "2H", "quadrupole_coupling_size_MHz": 0.189, "highest_NQR_line_MHz": 0.147}, "H3": {"Vzz_1e21_V_per_m2": 2.79, "asymmetry": 0.03, "isotope": "2H", "quadrupole_coupling_size_MHz": 0.193, "highest_NQR_line_MHz": 0.146}, "H4": {"Vzz_1e21_V_per_m2": 2.64, "asymmetry": 0.08, "isotope": "2H", "quadrupole_coupling_size_MHz": 0.183, "highest_NQR_line_MHz": 0.14}, "H5": {"Vzz_1e21_V_per_m2": 2.86, "asymmetry": 0.03, "isotope": "2H", "quadrupole_coupling_size_MHz": 0.198, "highest_NQR_line_MHz": 0.15}, "H6": {"Vzz_1e21_V_per_m2": 2.78, "asymmetry": 0.08, "isotope": "2H", "quadrupole_coupling_size_MHz": 0.192, "highest_NQR_line_MHz": 0.148}, "H7": {"Vzz_1e21_V_per_m2": 2.83, "asymmetry": 0.06, "isotope": "2H", "quadrupole_coupling_size_MHz": 0.195, "highest_NQR_line_MHz": 0.149}, "H8": {"Vzz_1e21_V_per_m2": 2.8, "asymmetry": 0.03, "isotope": "2H", "quadrupole_coupling_size_MHz": 0.194, "highest_NQR_line_MHz": 0.147}, "H9": {"Vzz_1e21_V_per_m2": 2.76, "asymmetry": 0.09, "isotope": "2H", "quadrupole_coupling_size_MHz": 0.191, "highest_NQR_line_MHz": 0.147}, "H10": {"Vzz_1e21_V_per_m2": 2.87, "asymmetry": 0.06, "isotope": "2H", "quadrupole_coupling_size_MHz": 0.198, "highest_NQR_line_MHz": 0.152}, "H11": {"Vzz_1e21_V_per_m2": 2.84, "asymmetry": 0.05, "isotope": "2H", "quadrupole_coupling_size_MHz": 0.196, "highest_NQR_line_MHz": 0.149}, "H12": {"Vzz_1e21_V_per_m2": 2.85, "asymmetry": 0.06, "isotope": "2H", "quadrupole_coupling_size_MHz": 0.197, "highest_NQR_line_MHz": 0.151}, "H13": {"Vzz_1e21_V_per_m2": 2.78, "asymmetry": 0.08, "isotope": "2H", "quadrupole_coupling_size_MHz": 0.192, "highest_NQR_line_MHz": 0.148}, "H14": {"Vzz_1e21_V_per_m2": 2.82, "asymmetry": 0.09, "isotope": "2H", "quadrupole_coupling_size_MHz": 0.195, "highest_NQR_line_MHz": 0.151}, "H15": {"Vzz_1e21_V_per_m2": 2.77, "asymmetry": 0.08, "isotope": "2H", "quadrupole_coupling_size_MHz": 0.191, "highest_NQR_line_MHz": 0.147}, "O1": {"Vzz_1e21_V_per_m2": -19.5, "asymmetry": 0.85, "isotope": "17O", "quadrupole_coupling_size_MHz": 12.1, "highest_NQR_line_MHz": 3.27}, "O2": {"Vzz_1e21_V_per_m2": 11.2, "asymmetry": 0.14, "isotope": "17O", "quadrupole_coupling_size_MHz": 6.96, "highest_NQR_line_MHz": 2.08}, "O3": {"Vzz_1e21_V_per_m2": 15.8, "asymmetry": 0.37, "isotope": "17O", "quadrupole_coupling_size_MHz": 9.78, "highest_NQR_line_MHz": 2.86}, "O4": {"Vzz_1e21_V_per_m2": -15.1, "asymmetry": 0.03, "isotope": "17O", "quadrupole_coupling_size_MHz": 9.34, "highest_NQR_line_MHz": 2.8}, "O5": {"Vzz_1e21_V_per_m2": 11.8, "asymmetry": 0.1, "isotope": "17O", "quadrupole_coupling_size_MHz": 7.33, "highest_NQR_line_MHz": 2.19}, "N": {"Vzz_1e21_V_per_m2": -11.5, "asymmetry": 0.08, "Vzz_axis": "at 80° to its shortest bond (to C)", "isotope": "14N", "quadrupole_coupling_size_MHz": 5.67, "highest_NQR_line_MHz": 4.37}, "S": {"Vzz_1e21_V_per_m2": 3.9, "asymmetry": 0.08, "isotope": "33S", "quadrupole_coupling_size_MHz": 6.54, "highest_NQR_line_MHz": 3.27}}}, "ground_state": {"method": "r²SCAN+rVV10", "program": "dft", "energy_above_hull_meV_per_atom": 257, "magnetic_order": "none"}, "notes_on_the_results": {"notes": ["By Löwdin's projections, N's p orbital along the axis of Vzz holds 1.70 electrons, and the two across it 1.19 each on average. These counts move charge from anions to cations, so they compare only between sites with like neighbours, and to about 0.03 electron. In our tests such counts followed large changes of a gradient, but not always those of about 10%.", "Where the asymmetry is near 1, Vzz's sign and axis say little."]}, "run_times": {"this_property": ["r²SCAN+rVV10 single point with electric field gradients (70 atoms, 72 k-points): 40 s on 16 vCPUs (Intel Xeon).", "r²SCAN+rVV10 single point (70 atoms, 72 k-points): 33 s on 16 vCPUs (AMD EPYC).", "Together these used 19 vCPU-minutes."]}}